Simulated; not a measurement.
{"formula": "BaCa4Se5", "space_group": "C2/m", "property": "Seebeck coefficient against doping and temperature", "of": {"carriers": "electrons"}, "method": {"name": "Boltzmann equation at a constant relaxation time, on HSE06's bands with spin–orbit coupling, as our own script fitted them to its levels and r²SCAN's", "program": "The DFT code and BoltzTraP2 26.3.1", "known_error": "In our only tests with gaps over 1 eV in r²SCAN, on three oxides and TiCoSb, whose gaps reach 2.2 eV, it fell short of all 14 measured coefficients, typically by a third. Our checks add no k-points between the lines that a note describes, so a value can occasionally be off by several times what they show, above all where many bands cross near an edge, as in a supercell."}, "notes": ["Each mass is that of one parabolic band with as many electrons and the same conductivity or Seebeck coefficient.", "The values without an axis are for grains of all orientations side by side. In so low a symmetry the axes are the conductivity's principal ones, which are found anew at each doping and temperature.", "While one sign of carrier conducts, the coefficient depends on how the relaxation time changes with energy, and not on its length. The second set of values has scattering in proportion to the density of states, which in doped crystals missed measurements by more, nearly always falling short, and sometimes had the wrong sign.", "The highest power factor is sought among the dopings of 10¹⁷ to 10²¹ per cm³ that give the coefficient the carriers' own sign, and leave the Fermi level within 0.5 eV of the gap.", "Doping only moves the Fermi level in the static crystal's bands, which is crude at 10²¹ per cm³. Phonon drag and polarons are left out, and whether the crystal can be so doped or so heated isn't calculated.", "The remaining notes are on the crystal's structure and ground state.", "The gap in r²SCAN+rVV10 is typically 20 to 30% too narrow, by our tests."], "structure": {"cell": {"a": 14.204, "b": 4.271, "c": 10.528, "beta": 119.5}, "sites": [["Ba", "2a", 0, 0, 0], ["Ca", "4i", 0.2003, 0, 0.7922], ["Ca", "4i", 0.4026, 0, 0.5984], ["Se", "2c", 0, 0, 0.5], ["Se", "4i", 0.2058, 0, 0.3143], ["Se", "4i", 0.3904, 0, 0.1106]], "relaxed_in": "r²SCAN+rVV10", "starting_structure": "a calculated one from the Alexandria database"}, "values": {"net_doping_per_cm3": [1e+18, 1e+19, 1e+20, 1e+21], "seebeck_coefficient_microvolt_per_K": {"300 K": [-482, -289, -121, -30], "600 K": [-579, -382, -195, -57], "900 K": [-632, -434, -242, -80]}, "seebeck_coefficient_with_scattering_by_density_of_states_microvolt_per_K": {"300 K": [-400, -216, -84, -15], "600 K": [-517, -322, -147, -33], "900 K": [-576, -379, -192, -50]}, "seebeck_coefficient_by_axis_microvolt_per_K": {"best conducting": {"300 K": [-473, -281, -118, -32], "600 K": [-576, -379, -193, -62], "900 K": [-632, -435, -243, -88]}, "second": {"300 K": [-473, -281, -118, -30], "600 K": [-573, -376, -190, -58], "900 K": [-627, -429, -237, -80]}, "third": {"300 K": [-511, -313, -129, -26], "600 K": [-592, -394, -201, -49], "900 K": [-638, -440, -244, -70]}}, "conductivity_over_relaxation_time_1e18_per_ohm_m_s": {"300 K": [0.071, 0.71, 7.0, 61], "600 K": [0.069, 0.69, 6.8, 60], "900 K": [0.067, 0.67, 6.6, 59]}, "conductivity_over_relaxation_time_by_axis_1e18_per_ohm_m_s": {"best conducting": {"300 K": [0.082, 0.8, 7.5, 67], "600 K": [0.075, 0.75, 7.3, 66], "900 K": [0.072, 0.72, 7.1, 66]}, "second": {"300 K": [0.079, 0.78, 7.3, 61], "600 K": [0.072, 0.72, 7.0, 60], "900 K": [0.068, 0.68, 6.7, 58]}, "third": {"300 K": [0.052, 0.54, 6.1, 56], "600 K": [0.059, 0.59, 6.1, 54], "900 K": [0.06, 0.6, 6.0, 52]}}, "fermi_level_above_the_conduction_band_bottom_eV": {"300 K": [-0.07, -0.01, 0.09, 0.36], "600 K": [-0.21, -0.08, 0.06, 0.35], "900 K": [-0.36, -0.18, 0.01, 0.34]}, "conductivity_mass_in_electron_masses": {"300 K": [0.4, 0.4, 0.41, 0.46], "600 K": [0.41, 0.41, 0.41, 0.47], "900 K": [0.42, 0.42, 0.43, 0.48]}, "seebeck_mass_in_electron_masses": {"300 K": [0.92, 0.93, 0.98, 0.99], "600 K": [0.97, 0.98, 0.99, 0.96], "900 K": [0.98, 0.98, 0.98, 0.93]}, "highest_power_factor_over_relaxation_time_1e10_W_per_m_K2_s": {"300 K": 10, "600 K": 28, "900 K": 48}, "doping_at_that_power_factor_per_cm3": {"300 K": 9e+19, "600 K": 2e+20, "900 K": 3e+20}, "seebeck_coefficient_at_that_power_factor_microvolt_per_K": {"300 K": -126, "600 K": -137, "900 K": -148}, "gap_of_these_bands_eV": 2.7}, "ground_state": {"method": "r²SCAN+rVV10", "program": "dft", "energy_above_hull_meV_per_atom": 38, "magnetic_order": "none"}, "notes_on_the_results": {"notes": ["The bands are r²SCAN's, corrected by a fit to HSE06's own levels at 41 k-points. Near the edges the fit misses a point that is left out of it by about 5 meV, on average.", "The bands have a gap of 2.70 eV, against a gap of 2.26 eV in r²SCAN with spin–orbit coupling.", "Within 0.3 eV of their bottom, the conduction bands have minima at the zone-boundary point k = (1, 0, 0) (one valley) and at the zone-boundary point k = (0.5, 0.5, 0) (2 valleys, 0.03 eV higher). Here k is in the reciprocal axes of the conventional cell. Valleys with a barrier of under 15 meV between them count as one. Where two bands cross, the interpolation can make the crossing look like a valley.", "The sums count the calculated bands' states within 1.2 eV of the band edges, with BoltzTraP2's limit on the Fermi function's argument (fd._FD_XMAX) set to 60. For the second set, our script finds the mean squared velocity at each energy in bins of 0.005 meV, on up to eight randomly shifted k-meshes.", "BoltzTraP2 interpolated the bands from 1,194 k-points that symmetry leaves distinct, and misses further points near the edges by about 1 meV. The crystal's lattice planes lie up to 9.2 Å apart, so each k-point near a band edge was put on a line of 12 across the zone, at right angles to those planes. As a check, the sums were repeated with lines of half as many, and with a Fourier series that is smoother from one line to the next, each time with other random shifts. That changes the given tables of Seebeck coefficients and conductivities by 1% or less, with a coefficient's size taken as at least 86 μV/K and at most 500."]}, "run_times": {"this_property": ["r²SCAN single point, 2 runs (10 atoms): 10 s (36 k-points) and 22 s (144 k-points) on 4 vCPUs (AMD EPYC).", "r²SCAN single point with band energies (10 atoms, 36 k-points, bands at 86 k-points): 16 s on 16 vCPUs (AMD EPYC).", "r²SCAN single point with band energies (10 atoms, 36 k-points, bands at 55 k-points): 27 s on 4 vCPUs (AMD EPYC).", "r²SCAN+SOC single point with band energies, 7 runs (10 atoms, 36 k-points): from 22 s (bands at 11 k-points) to 63 s (bands at 77 k-points) on 16 vCPUs (Intel Xeon), summing to 4.3 min.", "Gaussian-process model of a hybrid's correction to the bands, 3 runs: 1 to 2 s each on 4 vCPUs (AMD EPYC), summing to 5 s.", "HSE06+SOC single point with band energies, 3 runs (10 atoms, 24 k-points, light settings): from 68 s (bands at 12 k-points) to 3.6 min (bands at 9 k-points) on 16 vCPUs, summing to 6.5 min.", "r²SCAN+SOC single point with band energies, 7 runs (10 atoms, 36 k-points): from 42 s (bands at 112 k-points) to 80 s (bands at 111 k-points) on 16 vCPUs (Intel Xeon), summing to 7.1 min.", "BoltzTraP2, band interpolation and Boltzmann transport, 3 runs (10 atoms, 10 bands): from 15 s (949 irreducible k-points) to 18 s (1,194 irreducible k-points) on 4 vCPUs (AMD EPYC), summing to 50 s.", "BoltzTraP2, band interpolation and search for valleys (10 atoms, 10 bands, 420 irreducible k-points): 4 s on 4 vCPUs (AMD EPYC).", "Together these used 5.0 vCPU-hours."]}}